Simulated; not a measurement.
{"formula": "BaGa(BO3)F2", "space_group": "P6_3/m", "property": "band gap under pressure", "method": {"name": "r²SCAN, from cells of slightly less and more volume with the shape and atoms relaxed, at 0 K", "program": "dft", "known_error": "In our tests of r²SCAN on nine mostly stiff crystals without moments, the gap's dE/d ln V was on average 1.0 eV from the measured one and its dE/dP 7 meV per GPa, though a soft crystal's error per GPa can be many times that."}, "notes": ["The remaining notes are on the crystal's structure and ground state.", "The gap in r²SCAN is typically 20 to 30% too narrow, by our tests."], "structure": {"cell": {"a": 4.894, "c": 9.579}, "sites": [["Ba", "2b", 0, 0, 0], ["Ga", "2c", "1/3", "2/3", 0.25], ["B", "2d", "2/3", "1/3", 0.25], ["O", "6h", 0.3753, 0.0652, 0.25], ["F", "4f", "1/3", "2/3", 0.0457]], "relaxed_in": "r²SCAN", "starting_structure": "a measured one from the Crystallography Open Database"}, "values": {"gap_slope_with_pressure_meV_per_GPa": 72.1, "gap_slope_with_log_volume_eV": -5.22, "least_direct_gap_slope_with_log_volume_eV": -4.96, "hydrostatic_bulk_modulus_GPa": 72.4}, "ground_state": {"method": "r²SCAN", "program": "dft", "energy_above_hull_meV_per_atom": 0, "band_gap_eV": 6.02, "magnetic_order": "none"}, "notes_on_the_results": {"notes": ["With 2% less and more volume (steps of 0.02 in ln V), and the shape and atoms relaxed, the pressure changes by +1.53 and −1.36 GPa, which is a bulk modulus of 72.4 GPa. Each 1% of volume changes a by 0.19% and c by 0.62%.", "The r²SCAN gap changes by +105 meV when squeezed and by −103 meV when stretched, so dE/d ln V is −5.22 eV and dE/dP is 72.1 meV per GPa.", "The least direct gap changes by +100 meV when squeezed and by −98 meV when stretched, so its dE/d ln V is −4.96 eV and its dE/dP is 68.4 meV per GPa."]}, "run_times": {"this_property": ["r²SCAN relaxation in a fixed cell, 5 runs (16 atoms, 256 k-points): from 7 s (1 step) to 24 s (5 steps) on 16 vCPUs, summing to 62 s.", "r²SCAN single point with band energies, 3 runs (16 atoms, 75 k-points, bands at 32 k-points): 12 to 13 s each on 4 vCPUs (AMD EPYC), summing to 37 s.", "Together these used 19 vCPU-minutes."]}}